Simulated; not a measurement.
{"formula": "HgZn3Te4", "space_group": "Pmn2_1", "property": "lattice thermal conductivity", "of": {"temperature_K": 600}, "method": {"name": "the phonons' Boltzmann equation with three-phonon, four-phonon and isotope scattering, and wave-like tunnelling between branches, on forces from r²SCAN+rVV10", "program": "The DFT code, phono3py 4.13 and FourPhonon 1.3, with our own scripts for the force constants", "known_error": "In our tests near 300 K, some in PBEsol, crystals that were too anharmonic for this method or had imaginary modes came out at 0.3 to 4 times the measured value."}, "notes": ["Hg and Zn are ordered here on sites with like surroundings, over which a real sample may mix them at random. The conductivity is the ordered model's. Scattering by disorder is left out, so the disordered alloy's may be several times lower, above all where it mixes unlike masses.", "An element's sites are numbered in the order in which the structure lists them.", "Wavevectors q are in the reciprocal axes of the conventional cell.", "The values leave out spin–orbit coupling.", "The remaining notes are on the crystal's structure and ground state.", "Without spin–orbit coupling, a narrow gap in r²SCAN+rVV10 of a compound of Sb, Te, Hg or Tl can be too wide as well as too narrow.", "With spin–orbit coupling a gap in r²SCAN+rVV10 is usually too narrow, so it needn't be nearer the real one than the gap without."], "caution": "Some of these results are doubtful; see the notes after them.", "structure": {"cell": {"a": 8.719, "b": 7.549, "c": 7.193}, "sites": [["Hg", "2a", 0, 0.1658, 0], ["Zn", "2a", 0, 0.8273, 0.4953], ["Zn", "4b", 0.2496, 0.335, 0.4935], ["Te", "2a", 0, 0.1617, 0.3906], ["Te", "2a", 0, 0.8155, 0.8617], ["Te", "4b", 0.2388, 0.6594, 0.3604]], "relaxed_in": "r²SCAN+rVV10", "starting_structure": "a calculated one from the Alexandria database"}, "values": {"conductivity_W_per_m_K": null}, "ground_state": {"method": "r²SCAN+rVV10", "program": "dft", "energy_above_hull_meV_per_atom": 9, "magnetic_order": "none"}, "notes_on_the_results": {"notes": ["The conductivity isn't settled, since in displacements as large as thermal motion's at 600 K the cubic forces are 31.9% of the harmonic ones, and we trust force constants of the lattice at rest only up to 30%. Its phonons' widths are on average 4.4% of their frequencies. The fitted force constants give no imaginary phonon.", "The solution itself came to 1.07 W/(m K), as a mean over directions. That and the figures below may be far off, and count as no values. In our tests, crystals that were too anharmonic mostly came out at 0.4 to 0.9 times their measured conductivities, but CuI at 4 times. The force constants were fitted to the forces in 86 randomly displaced supercells, with Born charges found by perturbation theory with r²SCAN.", "By direction, the solution came to 1.11 W/(m K) along a, 0.90 along b and 1.21 along c.", "The heat capacity is 1.39 MJ/(m³ K). In displacements as large as classical thermal motion's, the cubic forces are 32% of the harmonic ones. The strongest bonds set that figure, which says little of a loosely held atom. Over all the modes, most of which carry little heat, the phonons' widths are on average 4.4% of their frequencies, and would be 2.2% without four-phonon scattering. Four-phonon collisions make 33% of the scattering of those that carry the heat.", "Half of the heat is carried by phonons below 22 cm⁻¹, and nine tenths below 82, in a spectrum that reaches 201 and whose widest gap runs from 144 to 163. Half is carried by free paths of over 31 nm, in modes that hold 0.50% of the heat capacity. Half is carried by phonons that are faster than 1.6 km/s, and half by those that live longer than 17 ps. These medians follow whichever modes still carry the heat, so more scattering can raise them.", "By frequency, in steps of 10 cm⁻¹ from zero, the shares of the heat are 14, 29, 18, 3, 6, 7, 5, 6, 4 and 3%, with 4% above 100. By branch, counted from the lowest at each wavevector, the first 6 carry 25, 27, 9, 1, 1 and 0%, and the other 42 together 36%.", "These are the 8 modes with the largest shares of the heat on this mesh of 441 wavevectors, each with its number of equivalent wavevectors, its frequency, speed and lifetime, and their joint share: branch 2 at q = (0, 0, 1/9), ×2, 8 cm⁻¹, 1.6 km/s, 280 ps, 4.8%; branch 1 at q = (0, 0, 1/9), ×2, 8 cm⁻¹, 1.5 km/s, 230 ps, 3.7%; branch 2 at q = (1/7, 0, 0), ×2, 9 cm⁻¹, 1.7 km/s, 130 ps, 2.8%; branch 2 at q = (1/7, 1/7, 1/9), ×8, 18 cm⁻¹, 1.8 km/s, 37 ps, 2.8%; branch 1 at q = (1/7, 0, 1/9), ×4, 12 cm⁻¹, 1.6 km/s, 83 ps, 2.8%; branch 2 at q = (0, 1/7, 1/9), ×4, 16 cm⁻¹, 1.9 km/s, 52 ps, 2.7%; branch 1 at q = (1/7, 0, 0), ×2, 9 cm⁻¹, 1.6 km/s, 130 ps, 2.7%; branch 3 at q = (0, 1/7, 0), ×2, 22 cm⁻¹, 3.2 km/s, 26 ps, 2.4%. The modes nearest Γ also stand for the longer waves that the mesh misses, so their shares, and those of the lowest frequencies, depend on the mesh. The four-phonon rates are sampled at random, so the lifetime and share of a mode that is scattered mostly that way can be far off.", "It would be 64% higher without four-phonon scattering, the same with one isotope of each element, and 1% lower by relaxation times, which treat every collision as resisting the flow. Tunnelling between modes gives 13% of it, or 0.14 W/(m K), which is left out of the shares of the heat above. Our own correction for the longest sound waves, which phono3py's mesh samples poorly, gives 14% of the conductivity. In grains of 100 nm, whose walls scatter every phonon, it is 0.76 W/(m K), or 71% as much. Of the heat in those grains, tunnelling aside, half is carried below 42 cm⁻¹ and nine tenths below 90, and the lowest three branches carry 45%. With the bulk crystal's tunnelling, the conductivity within such a grain is 0.83 W/(m K) along a, 0.65 along b and 0.81 along c. Tunnelling isn't calculated again for the mean values without four-phonon scattering, with one isotope of each element and in grains, but is held at 0.14 W/(m K).", "By the fitted force constants, the lowest optical mode at Γ is 26 cm⁻¹, moving the atoms mostly along a, with 60% of its kinetic energy on Hg and 33% on Te (33% on Te3); and the lowest mode of the waves that double the cell, at q = (0, 1/2, 0), is 24 cm⁻¹, moving the atoms mostly along a, with 48% of its kinetic energy on Hg, 41% on Te (27% on Te3) and 12% on Zn. Under 40 cm⁻¹ the fit can be off by tens of cm⁻¹, and can hide a weak instability.", "At 600 K its phonons are strongly damped. Heat then also shifts their frequencies, which is left out, and can change the value by a third or more.", "A separate calculation of its harmonic spectrum, by frozen waves, found no imaginary mode at its own wavevectors."]}, "run_times": {"this_property": ["Drawing of randomly displaced supercells: 2 s on 4 vCPUs (AMD EPYC).", "r²SCAN+rVV10 single point, 90 runs: from 13 s (48 atoms, 4 k-points) to 55 s (80 atoms, 9 k-points) on 16 vCPUs, summing to 41 min.", "r²SCAN DFPT permittivity and Born charges with their ground state (16 atoms, 48 k-points, 180-point k-mesh for the density and further k-points of its own for the field's response): 12 s on one H100 GPU.", "phono3py and FourPhonon, phonon Boltzmann transport with three-phonon scattering and randomly sampled four-phonon processes, after a fit of force constants to given forces (16 atoms, 441 three-phonon q-points): 3.1 min on 16 vCPUs (Intel Xeon).", "Together these used 12 vCPU-hours and 12 s of an H100."]}}